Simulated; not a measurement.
{"formula": "GdMgAg2", "space_group": "Fm-3m", "property": "orbital make-up of the electronic states", "method": {"name": "r²SCAN, with Löwdin's projections of the states", "program": "our DFT code", "known_error": "In our tests on 61 crystals, our DFT code and VASP agreed within 0.05 eV on a centre and 1 point on a share nine times in ten, but another choice of orbitals often changes a share by 10 to 60% of itself, and typically moves a centre by 0.1 eV, or by 0.3 for an early metal's d and 0.7 for a metal's p."}, "notes": ["Our DFT code projects the states on free atoms' orbitals, made orthogonal by Löwdin's method, and our own script averages over energy, so counts and shares are approximate.", "A shell's centre is the mean energy of the middle 80% of its filled states, over all its element's atoms, and its marks are the means around their 10% and 90% points. Its count includes its share of the bonds, so a formally empty shell has one too.", "r²SCAN puts Gd's filled 4f states about 3 eV too high, and its empty ones too low.", "Energies are from the Fermi level, and states are counted down to −12 eV, or −17 for Gd 5d. A shell may have gaps between its marks, so its centre is a mean and needn't be a level. Weight in a distant band can pull a mark far out, and the centre too.", "Densities of states are of both spins, and are converged to about 5%, except beside narrow peaks and in dips. Those at the Fermi level are averaged over about 0.1 eV, so beside a steep edge they take in its tail.", "The rest of the states lies in shells that aren't named, such as most elements' outer s, or in no orbital, as between the atoms. Most metals' empty p shells aren't projected on, so their neighbours' counts and shares take in part of that weight.", "The d shell of Gd is wide enough to take in part of the neighbours' states, so its weight in the filled states and at the Fermi level can be too high.", "These states are calculated without spin–orbit coupling, which would split Gd 4f.", "The remaining notes are on the crystal's structure and ground state.", "r²SCAN can choose the wrong magnetic order in a metal."], "caution": "The crystal's structure or ground state is in some doubt; see the notes after the results.", "values": {"filled_shells": {"Gd 5d": {"electrons_per_atom": 2.7, "centre_eV": -1.92, "lower_mark_eV": -5.4, "upper_mark_eV": -0.2}, "Gd 4f": {"electrons_per_atom": 7.0, "centre_eV": -5.64, "lower_mark_eV": -5.8, "upper_mark_eV": -5.3}, "Ag 4d": {"electrons_per_atom": 9.8, "centre_eV": -5.11, "lower_mark_eV": -5.6, "upper_mark_eV": -4.6}}, "states_at_the_fermi_level_per_eV_per_atom": 0.71, "mean_states_per_eV_per_atom_in_ranges_from_the_fermi_level": {"−1.5 to 0 eV": 0.45, "−0.3 to 0 eV": 0.66, "0 to 0.3 eV": 0.64, "0 to 1.5 eV": 0.71}, "shares_at_the_fermi_level_percent": {"Gd 5d": 56, "Ag 4d": 4, "Gd 4f": 1, "the rest": 38}, "states_at_the_fermi_level_per_eV_per_atom_of_its_element": {"Gd 5d": 1.59, "Gd 4f": 0.04, "Ag 4d": 0.061}}, "structure": {"cell": {"a": 7.011}, "sites": [["Gd", "4a", 0, 0, 0], ["Mg", "4b", 0.5, 0.5, 0.5], ["Ag", "8c", 0.25, 0.25, 0.25]], "relaxed_in": "r²SCAN", "starting_structure": "a calculated one from the Materials Project"}, "ground_state": {"method": "r²SCAN", "program": "our DFT code", "energy_above_hull_meV_per_atom": 3, "magnetic_order": "antiferromagnetic", "kind_of_order_is_decided_in_this_method": false}, "notes_on_the_results": {"notes": ["Within 1.5 eV of the Fermi level the density of states, per eV and atom and averaged over about 0.1 eV, is highest (6.13) at the upper end of that range. Within 1.5 eV of the Fermi level it is lowest (0.30) at −1.25 eV.", "The remaining notes are on the crystal's structure and ground state.", "The magnetic order is undecided, since the lowest states are too close to rank with confidence.", "In its magnetic order, a distortion strains the crystal by up to 0.8%, which is averaged out in the structure that is given."]}, "run_times": {"this_property": ["Our DFT code, r²SCAN single point with density of states (8 atoms, 245 k-points, 1,690-point k-mesh for the density of states, spin-polarised): 68 s on 16 vCPUs (Intel Xeon)."]}}